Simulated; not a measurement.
{"formula": "KAu(IO3)4", "space_group": "P1", "property": "spontaneous polarisation and its reversal", "method": {"name": "r²SCAN, with a search for a non-polar structure from which the Berry phase could be followed, at 0 K", "program": "The DFT code, with our own scripts for that search", "known_error": "The error of these figures isn't known, since our tests against measurement counted no such run."}, "notes": ["Of six far references that were found, DFT was given only the nearest two.", "References were sought only in the crystal's primitive cell. An antipolar order that needs a larger cell wasn't tried, and could lie far lower, even below the crystal.", "The values leave out spin–orbit coupling.", "The remaining notes are on the crystal's structure and ground state.", "In our tests on compounds of Rh, Ir, Pd, Pt or Au with oxygen or a halogen, the gap in r²SCAN was typically 30 to 50% narrower than HSE06's, which may itself be too wide."], "caution": "Some of these results are doubtful; see the notes after them.", "values": {"spontaneous_polarisation_μC_per_cm2": null, "switching_barrier_upper_bound_meV_per_atom": null, "polar_well_depth_upper_bound_meV_per_atom": null, "ideal_switching_field_upper_bound_MV_per_cm": null}, "structure": {"cell": {"a": 5.745, "b": 7.258, "c": 8.151, "alpha": 105.17, "beta": 93.59, "gamma": 112.18}, "sites": [["K", "1a", 0.0011, 0.0013, 0.0015], ["Au", "1a", 0.223, 0.9982, 0.4874], ["I", "1a", 0.3102, 0.6874, 0.699], ["I", "1a", 0.3171, 0.6434, 0.1785], ["I", "1a", 0.6206, 0.3458, 0.8588], ["I", "1a", 0.6921, 0.3085, 0.3505], ["O", "1a", 0.0327, 0.4028, 0.1152], ["O", "1a", 0.075, 0.7651, 0.5874], ["O", "1a", 0.1213, 0.8012, 0.2496], ["O", "1a", 0.1604, 0.6825, 0.8866], ["O", "1a", 0.2918, 0.2016, 0.7205], ["O", "1a", 0.3491, 0.231, 0.3839], ["O", "1a", 0.4494, 0.6528, 0.388], ["O", "1a", 0.4902, 0.3293, 0.0536], ["O", "1a", 0.5697, 0.9425, 0.7758], ["O", "1a", 0.6293, 0.5988, 0.8675], ["O", "1a", 0.6758, 0.0567, 0.2336], ["O", "1a", 0.8312, 0.3303, 0.564]], "relaxed_in": "r²SCAN", "starting_structure": "a calculated one from the Materials Project"}, "ground_state": {"method": "r²SCAN", "program": "dft", "energy_above_hull_meV_per_atom": 0, "magnetic_order": "none"}, "notes_on_the_results": {"notes": ["No polarisation or barrier is given. The reference is a non-polar structure halfway to the reversed crystal, but the electrons' state and its Berry phase couldn't be followed smoothly to it. Each atom is taken straight to a nearby place of its kind in the reversed copy, so routes on which a group turns far, and most on which layers slide, aren't tried.", "Relaxed with its symmetry held, the reference has space group P-1, and came out 19.2 meV per atom above the crystal.", "With its own axes and origin, it has a = 5.713 Å, b = 6.996 Å, c = 8.335 Å, alpha = 71.8°, beta = 80.7° and gamma = 68.32°, with K at 1a (0, 0, 0), Au at 1b (0, 0, 0.5), I at 2i (0.2168, 0.3504, 0.1986), I at 2i (0.4559, 0.3048, 0.6999), O at 2i (0.0001, 0.1846, 0.2603), O at 2i (0.0472, 0.3977, 0.8546), O at 2i (0.23, 0.7457, 0.428), O at 2i (0.2869, 0.3156, 0.4082), O at 2i (0.4292, 0.653, 0.1287) and O at 2i (0.4506, 0.0371, 0.7894).", "This reference did relax, but we give no depth for the polar well where a calculation on its route failed or is in doubt.", "The search went on to far references, which take a large shear, or a shift of over 1.2 Å for some atom or 0.56 Å as a root mean square, but any that DFT was given couldn't be relaxed, or changed too far as it relaxed."]}, "run_times": {"this_property": ["r²SCAN relaxation, 7 runs (18 atoms): from 9 s (36 k-points, 2 steps) to 41 s (36 k-points, 18 steps) on 16 vCPUs (AMD EPYC), summing to 2.8 min.", "r²SCAN single point, 2 runs (18 atoms, 140 k-points): 16 s each on 16 vCPUs (AMD EPYC).", "r²SCAN single point with band energies, 3 runs (18 atoms, 40 k-points): from 10 s (bands at 60 k-points) to 16 s (bands at 101 k-points) on 16 vCPUs (AMD EPYC), summing to 37 s.", "r²SCAN single point with Berry-phase polarisation, 13 runs (18 atoms, 120 k-points): 15 to 28 s each on 16 vCPUs (AMD EPYC), summing to 4.8 min.", "The learned potential PET-OMat, screening of polarisation-switching paths (18 atoms, 6 paths): 50 s on 4 vCPUs (AMD EPYC).", "Together these used 2.4 vCPU-hours."]}}